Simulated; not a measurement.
{"formula": "Mn2Fe7", "space_group": "P-3m1", "property": "plasma frequency and Fermi velocity", "method": {"name": "r²SCAN", "program": "The DFT code and BoltzTraP2 26.3.1", "known_error": "In our tests on 28 metals, its plasma frequencies missed the measured ones by 13% in the median and were mostly too high, most of all in the magnets Fe and FeSn, at 1.7 and 2.6 times the measured."}, "notes": ["BoltzTraP2 interpolated the bands from 11700 irreducible k-points. The sums over the Fermi surface are at 300 K, without spin–orbit coupling. The plasma frequency is Drude's, unscreened. All electrons are taken to have one mean free path λ, which isn't calculated. Correlations that make electrons heavier are left out.", "These are the figures of the magnetic order that is given, and can change much with that order.", "The remaining notes are on the crystal's structure and ground state.", "r²SCAN puts the magnetic metals Cr, Fe and Co too low in energy beside many of their compounds, so one that has been made can seem unstable, most of all where that element is among its competing phases.", "r²SCAN can give a metal moments that are too large, or that the real one lacks, and can choose the wrong order."], "values": {"plasma_frequency_eV": 5.48, "rms_fermi_velocity_1e5_m_per_s": 4.24, "resistivity_times_mean_free_path_1e-16_ohm_m2": 10.4, "lowest_plasma_frequency_eV": 5.39, "highest_plasma_frequency_eV": 5.64, "resistivity_times_mean_free_path_along_best_axis_1e-16_ohm_m2": 10.2, "resistivity_times_mean_free_path_along_worst_axis_1e-16_ohm_m2": 10.8, "spin_polarisation_of_current_percent": 74}, "structure": {"cell": {"a": 4.139, "c": 7.588}, "sites": [["Mn", "2d", "1/3", "2/3", 0.2283], ["Fe", "1a", 0, 0, 0], ["Fe", "2c", 0, 0, 0.3386], ["Fe", "2d", "1/3", "2/3", 0.5652], ["Fe", "2d", "1/3", "2/3", 0.8929]], "relaxed_in": "r²SCAN", "starting_structure": "a calculated one from the Open Quantum Materials Database"}, "ground_state": {"method": "r²SCAN", "program": "dft", "energy_above_hull_meV_per_atom": 104, "magnetic_order": "ferromagnetic"}, "notes_on_the_results": {"notes": ["The plasma frequency is 5.39 eV in the ab plane and 5.64 along c, with a root mean square of 5.48.", "The resistivity times λ is 10.2 × 10⁻¹⁶ Ω m² in the ab plane and 10.8 along c, with a harmonic mean of 10.4.", "The mean plasma frequency is 5.12 eV for the majority spin and 1.96 eV for the minority spin, which add in squares. In these sums the two spins have 0.14 and 0.66 states per eV and atom, with root-mean-square velocities of 9.51 and 1.67 × 10⁵ m/s. With one relaxation time, the current's spin polarisation is 74%, in favour of the majority spin."]}, "run_times": {"this_property": ["r²SCAN single point with band energies, 53 runs (9 atoms, 972 k-points, spin-polarised): from 15 s (bands at 84 k-points) to 42 s (bands at 404 k-points) on 16 vCPUs (AMD EPYC), summing to 24 min.", "BoltzTraP2, band interpolation and Boltzmann transport, 4 runs (9 atoms, 15 bands): from 37 s (564 irreducible k-points) to 56 s (1,504 irreducible k-points) on 4 vCPUs (AMD EPYC), summing to 3.0 min.", "BoltzTraP2, band interpolation and Boltzmann transport, 2 runs (9 atoms, 15 bands): 1.9 min (4,163 irreducible k-points) and 11 min (11,700 irreducible k-points) on 32 vCPUs (Intel Xeon).", "Together these used 13 vCPU-hours."]}}